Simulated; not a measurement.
{"formula": "C10H10Cl4CuN2S", "space_group": "P-1", "property": "Bader charges", "method": {"name": "r²SCAN+rVV10, with Bader's analysis of the density", "program": "our DFT code", "known_error": "In our tests on over 100 crystals, our DFT code's and VASP's mean charges of an element differed by 0.01 e in the median, and by about 0.3 e at most, in perchlorates, where our DFT code's match a calculation with all the electrons."}, "notes": ["Sites are numbered by element in the order of the structure's list, and are given only where an element's atoms differ by 0.05 e or more.", "A Bader charge is not an oxidation state: in a salt it's usually smaller, and in an alloy it also counts how the atoms share the space.", "Our own script averages the atoms' charges, and gives any maximum of the density on a bond between two like atoms of a non-metal or metalloid to those atoms.", "The remaining notes are on the crystal's structure and ground state.", "r²SCAN binds monovalent Cu in halides too weakly against divalent Cu and the metal, by 0.3 to 0.5 eV for each Cu atom in our tests against measurement. So it makes the real CuCl, CuBr and CuI unstable, and halides with less Cu too stable.", "Without a U, the gap in r²SCAN+rVV10 of a compound with moments on an open d shell can be several times too narrow.", "r²SCAN+rVV10 can choose the wrong magnetic order, or give one to a crystal that really has none."], "structure": {"cell": {"a": 8.053, "b": 9.167, "c": 9.452, "alpha": 91.68, "beta": 94.28, "gamma": 99.61}, "sites": [["N", "2i", 0.1698, 0.4093, 0.3349], ["N", "2i", 0.3044, 0.042, 0.6843], ["H", "2i", 0.0035, 0.4079, 0.1575], ["H", "2i", 0.0769, 0.4236, 0.3997], ["H", "2i", 0.132, 0.9335, 0.8139], ["H", "2i", 0.2146, 0.357, -0.0085], ["H", "2i", 0.2438, 0.9822, 0.5961], ["H", "2i", 0.2688, 0.0759, 0.0312], ["H", "2i", 0.3379, 0.4082, 0.5088], ["H", "2i", 0.3668, 0.6903, 0.2328], ["H", "2i", 0.4297, 0.6432, 0.6418], ["H", "2i", 0.4816, 0.1526, 0.5604], ["Cu", "2i", 0.0695, 0.7966, 0.3083], ["C", "2i", 0.1305, 0.3951, 0.1943], ["C", "2i", 0.2427, 0.018, 0.8111], ["C", "2i", 0.2495, 0.3671, 0.1047], ["C", "2i", 0.3199, 0.0994, 0.9299], ["C", "2i", 0.3237, 0.3984, 0.394], ["C", "2i", 0.4094, 0.3505, 0.1631], ["C", "2i", 0.4418, 0.1427, 0.6671], ["C", "2i", 0.4475, 0.3699, 0.31], ["C", "2i", 0.4608, 0.2078, 0.9151], ["C", "2i", 0.4769, 0.7719, 0.2183], ["S", "2i", 0.4277, 0.6867, 0.9384], ["Cl", "2i", 0.1003, 0.7972, 0.0753], ["Cl", "2i", 0.1563, 0.3862, 0.7124], ["Cl", "2i", 0.1831, 0.0353, 0.3509], ["Cl", "2i", 0.1762, 0.724, 0.5195]], "relaxed_in": "r²SCAN+rVV10", "starting_structure": "a measured one from the Crystallography Open Database"}, "values": {"mean_charges_e": {"N": -1.35, "H": 0.22, "Cu": 0.96, "C": 0.19, "S": 0.27, "Cl": -0.65}, "charges_of_unlike_sites_e": {"H1": 0.17, "H2": 0.51, "H3": 0.17, "H4": 0.16, "H5": 0.52, "H6": 0.15, "H7": 0.16, "H8": 0.11, "H9": 0.14, "H10": 0.14, "C1": 0.5, "C2": 0.5, "C3": 0.05, "C4": 0.06, "C5": 0.48, "C6": -0.18, "C7": 0.51, "C8": 0.03, "C9": -0.15, "C10": 0.07}, "mean_basin_volumes_Å3": {"N": 13.2, "H": 5.0, "Cu": 12.9, "C": 10.2, "S": 25.0, "Cl": 31.2}}, "ground_state": {"method": "r²SCAN+rVV10", "program": "our DFT code", "energy_above_hull_meV_per_atom": 201, "magnetic_order": "antiferromagnetic"}, "notes_on_the_results": {"notes": ["The remaining notes are on the crystal's structure and ground state.", "Its volume ends 6% smaller than in the measured structure from which it began. The calculation leaves out thermal and zero-point expansion."]}, "run_times": {"this_property": ["Our DFT code, r²SCAN+rVV10 single point with Bader charges (56 atoms, 60 k-points, spin-polarised): 2.0 min on 16 vCPUs (AMD EPYC)."]}}